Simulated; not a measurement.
{"step": "CH2C* + O* → CHC* + OH*", "face": "Ir(211)", "about": "Part of a network of reactions for the thermal atomic layer deposition of Ir on itself. The slab was cut from the crystal at rev-vdW-DF2's lattice (a = 3.859 Å), and is 8.5 Å thick, with its lowest 50% of atoms held. It has (111) terraces three atoms wide, between (100) steps. In rev-vdW-DF2's tests of this slab with Cl, CO and an adatom, a finer k-mesh than the energies' moved an energy of adsorption by up to 0.008 eV (0.4%), a wider cell (where the site was the same) by 0.009 eV (0.5%), and more held layers by 0.02 eV (1.2%), where the percentages are of those energies' mean size.", "method": "Plane-wave PAW DFT in our DFT code. rev-vdW-DF2 made the structures and vibrations, from starts that learned potentials proposed, and r²SCAN+rVV10, optB88-vdW and RPBE are single points on those structures. optB88-vdW is close kin to rev-vdW-DF2, so their agreement shows little, and RPBE has no dispersion, so it binds large fragments too weakly. A star marks what is adsorbed. Each fragment is alone in its cell on a clean face, where a film that grows is crowded and rough. Energies are electronic, with no zero-point energy unless they say so. The slab is Ir72, with its lowest 36 atoms held, in a cell of 1.09 nm² by 25 Å, with a dipole correction. Its k-mesh is 2×2 shifted for structures and 3×3 shifted for energies, which are extrapolated from a Gaussian smearing of 0.2 eV. Each energy had a search for lower electronic states. rev-vdW-DF2's also tested for a magnet, and the other methods have spin only where it found one. Wavenumbers are with the slab held still, so by the reduced mass the stretch of a bond to one of its atoms is too low, by up to about half where that atom is much the lighter. Reactants and products are each at their lowest found, and apart, from runs that aren't among those timed here. Atoms count as bonded within 1.22 times the sum of their covalent radii plus 0.1 Å, and hollows of different stacking aren't told apart.", "search": "The learned potential PET-MAD began 18 scans and 40 guesses with the bonds half made, and refined the lowest, which it also tried at 24 other places. Another learned potential climbed from 32 copies of the lowest tops. DFT tried 2 of the lowest paths, and a lower one may exist. Moves between sites and conformers are taken to be faster than the step. One calculator jumped between all these structures, which is the likely cause of any warning on its trajectory's energy.", "known_errors": ["Against 15 barriers of small molecules on Ru, Rh, Ir and NiAl, derived from measurements (three are those of functionals that match molecular beams, one of them RPBE), the mean absolute error was 0.41 eV (46% of the mean size) in rev-vdW-DF2, 0.50 (55%) in r²SCAN+rVV10, 0.35 (39%) in optB88-vdW and 0.16 (18%) in RPBE. On average rev-vdW-DF2 put the 7 from the gas 0.56 eV (77%) too low, the 5 splittings on the surface 0.29 eV (31%) too low and the 3 recombinations 0.28 eV (22%) too high. In rev-vdW-DF2, 29 differences between them of over 0.2 eV (0.87 on average) were 58% off, and 86% had the right sign. So rev-vdW-DF2 missed our pass mark (0.2 eV and 25%, with differences under 50% off and 85% right in sign). RPBE met it. Trends between faces are barely tested. No measured case had a halogen, a precursor or a large ligand, or was on Mo or a silicide.", "A random 162 steps were searched again on PET-MAD alone, about three times as hard and from another seed. In rev-vdW-DF2 its top was over 0.1 eV lower (about 14% of a typical barrier) in 24, and that much higher in 11. Only 10 of the lower ones were converged saddles that lead to the products, and those were at most 0.5 eV lower.", "As a test of the program alone, VASP made r²SCAN+rVV10 single points on the same structures for 1099 steps of smaller fragments without spin. Its barriers differed from our DFT code's by a mean 0.004 eV (0.6% of their mean size), and by at most 0.03."], "outcome": "The top is a saddle that was converged on DFT's forces, with a negative curvature along its mode. DFT relaxations from its two sides gave the structures before and after it. Those could stop at 0.05 eV/Å, so either may be a shelf and no true minimum.", "top_above_the_reactants_eV": {"rev-vdW-DF2": 1.64, "r²SCAN+rVV10": 1.71, "optB88-vdW": 1.7, "RPBE": 1.94, "range": "0.30 eV, 17% of their mean size (0.07 eV without RPBE)"}, "reaction_energy_eV": {"rev-vdW-DF2": -0.33, "r²SCAN+rVV10": -0.44, "optB88-vdW": -0.22, "RPBE": -0.11, "range": "0.33 eV, 120% of their mean size (0.22 eV without RPBE)", "signs": "agree"}, "rates": {"about": "By transition-state theory, at kT/h over the highest in free energy of the top and the two sides, with no tunnelling, diffusion or count of equivalent paths. Where two fragments meet, a constant is per site, and is to be multiplied by both coverages. The adsorbate's atoms vibrate harmonically on a rigid slab, with imaginary modes and those under 50 cm⁻¹ raised to that, which understates the entropy of what is loosely bound.", "°C": [200, 300, 400], "forward": {"rev-vdW-DF2_zero_point_change_to_the_top_eV": -0.14, "rev-vdW-DF2_prefactor_over_the_top_at_300_°C_per_s": "5.7e+12", "log10_rate_constant_per_s": {"rev-vdW-DF2": [-3.3, -0.5, 1.5], "r²SCAN+rVV10": [-4.0, -1.1, 1.0], "optB88-vdW": [-3.9, -0.9, 1.2], "RPBE": [-6.5, -3.1, -0.7], "range": [3.2, 2.6, 2.2], "range_without_RPBE": [0.7, 0.6, 0.5]}}, "backward": {"rev-vdW-DF2_zero_point_change_to_the_top_eV": -0.12, "rev-vdW-DF2_prefactor_over_the_top_at_300_°C_per_s": "4.8e+12", "log10_rate_constant_per_s": {"rev-vdW-DF2": [-7.1, -3.7, -1.2], "r²SCAN+rVV10": [-9.0, -5.2, -2.5], "optB88-vdW": [-6.5, -3.1, -0.7], "RPBE": [-7.9, -4.3, -1.7], "range": [2.5, 2.1, 1.8], "range_without_RPBE": [2.5, 2.1, 1.8]}}}, "in_rev-vdW-DF2": {"apart": {"CH2C*": "C to 3 Ir; C to 1 Ir", "O*": "O to 2 Ir", "CHC*": "C to 3 Ir; C to 2 Ir", "OH*": "O to 2 Ir"}, "along_the_path": {"before": {"eV_against_the_top_on_the_structures_mesh": -1.31, "parting_C2–H4_Å": 1.09, "forming_H4–O5_Å": 2.55, "bonded": "C to 3 Ir; C to 1 Ir; O to 2 Ir"}, "top": {"eV_against_the_top_on_the_structures_mesh": 0.0, "parting_C2–H4_Å": 1.62, "forming_H4–O5_Å": 1.09, "bonded": "C to 3 Ir; C to 1 Ir; O to 2 Ir"}, "after": {"eV_against_the_top_on_the_structures_mesh": -0.4, "parting_C2–H4_Å": 3.67, "forming_H4–O5_Å": 0.98, "bonded": "C to 3 Ir; C to 2 Ir; O to 2 Ir"}}, "at_the_top": {"bonds_to_the_slab_Å": {"C1–Ir(s)": [2.01, 2.04, 2.12], "C2–Ir(s)": [2.21], "O5–Ir(s)": [2.03, 2.07]}, "own_bonds_Å": {"C1–C2": 1.36, "C2–H3": 1.09, "H4–O5": 1.09}, "bader_charge_e": -0.93, "bader_charges_e": {"C1": -0.36, "C2": -0.25, "H3": 0.11, "H4": 0.49, "O5": -0.92}, "work_function_eV": {"clean": 5.53, "with_it": 5.39}, "d_band_centre_of_the_bonded_atoms_when_clean_eV": -2.12, "largest_move_of_a_slab_atom_Å": 0.14, "wavenumbers_cm-1": "504i 215 254 321 357 415 482 508 579 787 1087 1122 1241 1493 3081", "structure_Å": "C1 0.00 0.00 0.33; C2 -0.74 0.68 1.24; H3 -0.48 1.08 2.22; H4 -2.05 -0.28 1.35; O5 -2.78 -1.09 1.34; Ir(s) -0.76 -0.82 -1.38; Ir(s) -0.44 1.86 -0.61; Ir(s) 1.78 0.05 -0.61; Ir(s) -2.18 -2.60 0.07; Ir(s) -4.33 -0.78 0.06"}}, "run_times": ["a search for a fragment's poses with the learned potential PET-MAD (76 atoms): 189 s on 16 vCPUs (Intel Xeon).", "a search for a step's saddles with the learned potential PET-MAD (77 atoms): 740 s on 16 vCPUs (Intel Xeon).", "rev-vdW-DF2 search for a saddle and its ends in our DFT code, with the learned potential PET-MAD choosing the steps (77 atoms): 1,110 s on 16 vCPUs (AMD EPYC).", "rev-vdW-DF2 relaxation of a slab in our DFT code (72 atoms): 37 s on 16 vCPUs (AMD EPYC).", "rev-vdW-DF2 single point on a slab in our DFT code, with a search for lower electronic states, 3 runs (72 to 77 atoms): 23 to 1,055 s each on 16 vCPUs (AMD EPYC, Intel Xeon).", "r²SCAN+rVV10 single point on a slab in our DFT code, with a search for lower electronic states, 2 runs (72 to 77 atoms): 120 to 255 s each on 16 vCPUs (AMD EPYC).", "optB88-vdW single point on a slab in our DFT code, with a search for lower electronic states, 2 runs (72 to 77 atoms): 48 to 65 s each on 16 vCPUs (AMD EPYC).", "RPBE single point on a slab in our DFT code, with a search for lower electronic states, 2 runs (72 to 77 atoms): 37 to 68 s each on 16 vCPUs (AMD EPYC, Intel Xeon).", "searches for saddles and their ends with a learned potential, and not DFT (77 atoms): 21 s on one shared H100.", "rev-vdW-DF2 force constants of an adsorbate by finite differences in our DFT code (77 atoms): 595 s on 16 vCPUs (AMD EPYC)."]}